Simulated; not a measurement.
{"formula": "LaYCu2O2S2", "space_group": "P4mm", "property": "infrared spectrum", "method": {"name": "r²SCAN, from the harmonic vibrations at Γ and the Born charges", "program": "dft", "known_error": "In our tests of r²SCAN on 200 measured infrared and Raman lines of 41 crystals, half of the frequencies were within 1.6% and nine in ten within 7%, soft ones worst, but no intensity was compared with a measurement."}, "notes": ["By symmetry, the optical modes are 2B1, seen in Raman spectra alone; and 5A1 + 7E, seen in both Raman and infrared spectra.", "Only a few kinds of bond are examined in naming a mode's motion, so it may also stretch others.", "The lines are at their harmonic, transverse frequencies. Stability away from Γ wasn't calculated. Intensities are areas, averaged over directions and for a mole of the formula as it's written. A relative one has the largest as 100, and is null where symmetry forbids the line. Brackets give the direction of the field that is absorbed. Only the main shares of the kinetic energy are given.", "The remaining notes are on the crystal's structure and ground state.", "r²SCAN binds monovalent Cu in oxides too weakly against divalent Cu and the metal, by about 0.1 eV for each Cu atom in our test against measurement. So it makes Cu₂O unstable against CuO and Cu, though the real one is stable.", "r²SCAN puts Cu's and Ag's filled d levels too high, so such a compound's gap is typically 0.6 to 1.1 eV too narrow, and can close."], "structure": {"cell": {"a": 3.898, "c": 8.435}, "sites": [["La", "1a", 0, 0, 0], ["Y", "1b", 0.5, 0.5, 0.285], ["Cu", "2c", 0.5, 0, 0.6387], ["O", "2c", 0.5, 0, 0.1568], ["S", "1a", 0, 0, 0.4778], ["S", "1b", 0.5, 0.5, 0.8089]], "relaxed_in": "r²SCAN", "starting_structure": "a calculated one from the Open Quantum Materials Database"}, "values": {"infrared_active_lines": 12, "strongest_line_cm-1": 346, "its_intensity_km_per_mol": 2525, "total_intensity_km_per_mol": 5422, "highest_polar_longitudinal_frequency_cm-1": 578, "lines": [{"frequency_cm-1": 56, "symmetry": "E (⊥ c)", "relative_intensity": 1, "raman_active": true, "kinetic_energy": "Cu 57%, Y 18%, La 17%"}, {"frequency_cm-1": 74, "symmetry": "E (⊥ c)", "relative_intensity": 1, "raman_active": true, "kinetic_energy": "Cu 83%, S 17%"}, {"frequency_cm-1": 86, "symmetry": "B1", "relative_intensity": null, "raman_active": true, "kinetic_energy": "Cu 100%"}, {"frequency_cm-1": 103, "symmetry": "A1 (∥ c)", "relative_intensity": 1, "raman_active": true, "kinetic_energy": "Cu 59%, La 22%"}, {"frequency_cm-1": 129, "symmetry": "E (⊥ c)", "relative_intensity": 9, "raman_active": true, "kinetic_energy": "Y 49%, La 27%, S 18%"}, {"frequency_cm-1": 149, "symmetry": "E (⊥ c)", "relative_intensity": 32, "raman_active": true, "kinetic_energy": "S 62%, La 21%"}, {"frequency_cm-1": 180, "symmetry": "A1 (∥ c)", "relative_intensity": 18, "raman_active": true, "kinetic_energy": "S 79%"}, {"frequency_cm-1": 225, "symmetry": "A1 (∥ c)", "relative_intensity": 0, "raman_active": true, "kinetic_energy": "Y 53%, La 37%"}, {"frequency_cm-1": 226, "symmetry": "E (⊥ c)", "relative_intensity": 0, "raman_active": true, "kinetic_energy": "S 84%, Cu 15%"}, {"frequency_cm-1": 290, "symmetry": "A1 (∥ c)", "relative_intensity": 0, "raman_active": true, "kinetic_energy": "S 91%"}, {"frequency_cm-1": 336, "symmetry": "B1", "relative_intensity": null, "raman_active": true, "kinetic_energy": "O 100%", "motion": "stretches La–O and Y–O"}, {"frequency_cm-1": 346, "symmetry": "E (⊥ c)", "relative_intensity": 100, "raman_active": true, "kinetic_energy": "O 88%", "motion": "stretches La–O and Y–O"}, {"frequency_cm-1": 487, "symmetry": "A1 (∥ c)", "relative_intensity": 51, "raman_active": true, "kinetic_energy": "O 88%", "motion": "stretches La–O and Y–O"}, {"frequency_cm-1": 504, "symmetry": "E (⊥ c)", "relative_intensity": 0, "raman_active": true, "kinetic_energy": "O 99%", "motion": "stretches Y–O and La–O"}]}, "ground_state": {"method": "r²SCAN", "program": "dft", "energy_above_hull_meV_per_atom": 29, "magnetic_order": "none"}, "notes_on_the_results": {"notes": ["The Born charges, as means over directions and each element's atoms, are 4.51 for La, 4.45 for Y, 0.74 for Cu, −3.05 for O and −2.17 for S. A line's dipole needn't follow from the mean Born charges, since their principal values run from 0.35 to 0.98 for Cu and from −2.48 to −1.59 for S."]}, "run_times": {"this_property": ["r²SCAN DFPT Γ-point phonons, permittivity and Born charges with their ground state (8 atoms, 128 k-points, further k-points of its own for the field's response): 40 s on 16 vCPUs (Intel Xeon)."]}}